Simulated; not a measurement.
{"formula": "La4Bi2SbN2", "space_group": "C2/m", "property": "Bader charges", "method": {"name": "r²SCAN+rVV10, with Bader's analysis of the density", "program": "our DFT code", "known_error": "In our tests on over 100 crystals, our DFT code's and VASP's mean charges of an element differed by 0.01 e in the median, and by about 0.3 e at most, in perchlorates, where our DFT code's match a calculation with all the electrons."}, "notes": ["Sites are numbered by element in the order of the structure's list, and are given only where an element's atoms differ by 0.05 e or more.", "A Bader charge is not an oxidation state: in a salt it's usually smaller, and in an alloy it also counts how the atoms share the space.", "Our own script averages the atoms' charges, and gives any maximum of the density on a bond between two like atoms of a non-metal or metalloid to those atoms.", "Electrons between the atoms, as in an electride, count as an atom's unless the density has a maximum there.", "The values leave out spin–orbit coupling."], "values": {"mean_charges_e": {"La": 1.66, "Bi": -1.15, "Sb": -0.98, "N": -1.68}, "charges_of_unlike_sites_e": {"La1": 1.79, "La2": 1.54}, "mean_basin_volumes_Å3": {"La": 23.3, "Bi": 46.6, "Sb": 37.9, "N": 17.3}}, "structure": {"cell": {"a": 18.046, "b": 4.142, "c": 7.571, "beta": 113.72}, "sites": [["La", "4i", 0.2221, 0, 0.2787], ["La", "4i", 0.4437, 0, 0.6426], ["Bi", "4i", 0.121, 0, 0.7718], ["Sb", "2a", 0, 0, 0], ["N", "4i", 0.3175, 0, 0.6155]], "relaxed_in": "r²SCAN+rVV10", "starting_structure": "a calculated one from the Alexandria database"}, "ground_state": {"method": "r²SCAN+rVV10", "program": "our DFT code", "energy_above_hull_meV_per_atom": 69, "magnetic_order": "none"}, "notes_on_the_results": {"notes": ["The remaining notes are on the crystal's structure and ground state.", "Spin–orbit coupling takes the ground state's density of states at the Fermi level from 0.14 to 0.18 per eV per atom."]}, "run_times": {"this_property": ["Our DFT code, r²SCAN+rVV10 single point with Bader charges (9 atoms, 405 k-points): 20 s on 16 vCPUs (AMD EPYC)."]}}